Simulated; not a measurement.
{"material": "amorphous Mo₅₅Ni₁₇Ti₁₇Co₁₁", "nominal_atomic_percent": {"Co": 11.0, "Mo": 55.0, "Ni": 17.0, "Ti": 17.0}, "how_its_cells_were_made": "The learned potential PET-OMat-S 1.0 cooled 6 melts of about 100 atoms (starting temperature 1900 to 2300 K) at 16 to 46 K/ps, with its pressure corrected to DFT's, to 45% of their starting temperature, and then to 300 K in a few ps. VASP, in r²SCAN at one k-point, with collinear spin from a ferromagnetic start, then relaxed each glass's atoms and volume at 0 K. So fast a quench leaves more disorder than a real glass has, and the composition may really crystallise or unmix.", "cell": "Number 3 of 6. One cell's values scatter about the glass's.", "atoms_in_the_cell": {"Co": 10, "Mo": 54, "Ni": 17, "Ti": 17}, "structure": {"method": "A learned potential's quench, relaxed in r²SCAN by VASP.", "cubic_cell_side_angstrom": 11.247, "positions_angstrom": {"Co": [[2.78, 9.25, 6.19], [6.21, 0.92, 1.37], [5.68, 10.39, 8.88], [2.69, 4.18, 10.86], [3.24, 2.92, 7.04], [8.36, 0.21, 9.17], [2.14, 4.51, 8.46], [0.85, 9.29, 3.52], [6.44, 4.4, 10.45], [2.15, 5.94, 3.51]], "Mo": [[4.31, 0.3, 10.96], [2.37, 10.05, 1.43], [7.46, 10.02, 2.5], [8.5, 4.53, 9.3], [3.07, 8.26, 3.26], [0.97, 7.74, 5.44], [1.36, 6.2, 10.13], [8.66, 0.2, 0.43], [7.53, 9.38, 7.62], [7.83, 2.63, 5.19], [9.79, 0.15, 7.21], [0.54, 10.87, 5.43], [3.72, 6.99, 5.41], [1.48, 4.92, 6.01], [6.78, 9.97, 11.0], [4.12, 5.25, 7.07], [8.09, 5.54, 4.16], [2.78, 6.82, 1.07], [0.43, 4.84, 1.19], [0.99, 8.77, 10.33], [6.96, 0.77, 6.99], [3.2, 4.13, 2.02], [10.02, 10.73, 2.81], [0.11, 3.55, 10.02], [10.21, 6.55, 10.52], [10.78, 5.07, 8.01], [10.32, 1.62, 4.39], [0.53, 2.33, 7.28], [10.42, 1.98, 1.34], [0.81, 9.98, 7.9], [7.05, 5.1, 1.65], [9.38, 8.73, 0.96], [4.73, 2.78, 0.24], [9.9, 6.54, 5.97], [3.22, 10.79, 4.35], [5.61, 8.67, 3.97], [0.5, 7.73, 1.54], [1.01, 3.38, 3.21], [3.65, 4.11, 4.51], [6.09, 3.19, 3.1], [4.79, 10.19, 1.91], [6.09, 0.4, 3.98], [5.46, 7.88, 1.12], [8.4, 10.88, 5.03], [8.5, 7.03, 8.24], [3.99, 8.83, 10.58], [10.33, 3.83, 5.61], [6.58, 1.73, 9.9], [9.88, 9.0, 6.53], [9.27, 3.76, 2.89], [1.95, 2.03, 5.11], [1.12, 0.56, 2.84], [9.05, 2.52, 7.82], [11.03, 5.79, 3.7]], "Ni": [[8.21, 1.35, 2.87], [6.06, 4.48, 5.33], [7.48, 7.43, 2.58], [4.42, 3.63, 9.13], [9.18, 2.26, 10.28], [11.24, 10.62, 0.57], [4.81, 5.34, 0.7], [8.15, 4.83, 6.74], [6.31, 5.82, 8.41], [2.73, 0.43, 6.82], [2.0, 11.02, 10.35], [9.46, 6.24, 1.8], [7.83, 8.35, 5.04], [9.37, 4.35, 0.35], [11.08, 7.6, 8.25], [4.69, 7.96, 7.78], [6.3, 8.03, 9.52]], "Ti": [[3.3, 10.01, 8.49], [10.98, 0.68, 9.74], [2.24, 7.27, 7.84], [2.35, 2.05, 9.25], [6.3, 3.45, 7.6], [1.78, 1.9, 0.61], [3.76, 1.52, 2.68], [7.69, 6.82, 10.97], [4.82, 1.86, 5.52], [6.44, 6.82, 6.14], [7.63, 2.73, 0.84], [5.2, 10.06, 6.2], [4.67, 1.18, 8.24], [9.73, 8.16, 3.63], [4.36, 6.2, 9.8], [5.03, 6.05, 3.27], [9.47, 9.31, 9.62]]}}, "density": {"method": "The volume that VASP's r²SCAN gave after the learned potential's quench.", "known_error": "Against 31 measured amorphous metals it was 3% high on average, and its root-mean-square error in a change was 9%.", "g_per_cm3": 8.85}}